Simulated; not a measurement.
{"formula": "Sc2PtAu", "space_group": "Pmc2_1", "property": "electric field gradients and quadrupole couplings", "method": {"name": "r²SCAN", "program": "dft", "known_error": "These runs use's own PAW data, which differ from the ground state's."}, "notes": ["The gradients are for atoms at rest. Vzz is the tensor's principal value of largest size. A coupling is the size of eQVzz/h, for the isotope's tabulated quadrupole moment Q (Stone, IAEA, INDC(NDS)-0833, 2021). A site's number counts its element's sites in the structure's order.", "Spin–orbit coupling is left out, which can move the gradients at and beside Pt and Au. In our tests it moved some heavy elements' by next to nothing, and Bi's in Bi₂Se₃ by over half.", "We haven't compared a gradient at Pt with measurement, so the known error doesn't cover it."], "caution": "Some of these results are doubtful; see the notes after them.", "values": {"sites": {"Sc1": {"Vzz_1e21_V_per_m2": -2.51, "asymmetry": 0.6, "isotope": "45Sc", "quadrupole_coupling_size_MHz": 13.3, "highest_NQR_line_MHz": 2.75}, "Sc2": {"Vzz_1e21_V_per_m2": 2.73, "asymmetry": 0.26, "isotope": "45Sc", "quadrupole_coupling_size_MHz": 14.5, "highest_NQR_line_MHz": 3.08}, "Pt": {"Vzz_1e21_V_per_m2": -18.7, "asymmetry": 0.47}, "Au": {"Vzz_1e21_V_per_m2": -20.0, "asymmetry": 0.86, "Vzz_axis": "along a", "isotope": "197Au", "quadrupole_coupling_size_MHz": 264, "highest_NQR_line_MHz": 147}}}, "structure": {"cell": {"a": 4.477, "b": 5.318, "c": 6.48}, "sites": [["Sc", "2a", 0, 0.1148, 0], ["Sc", "2b", 0.5, 0.4079, 0.3655], ["Pt", "2a", 0, 0.4068, 0.6402], ["Au", "2b", 0.5, 0.0844, 0.719]], "relaxed_in": "r²SCAN", "starting_structure": "a guess, made by putting other elements into another crystal's structure, and relaxing or resizing it with learned potentials"}, "ground_state": {"method": "r²SCAN", "program": "dft", "energy_above_hull_meV_per_atom": 8, "magnetic_order": "none"}, "notes_on_the_results": {"notes": ["By Löwdin's projections in the DFT code, Au's d orbitals hold 9.58 electrons, and dxy + dx²−y² − (dxz + dyz)/2 − dz² is +0.02, with z along the axis of Vzz. These counts move charge from anions to cations, so they compare only between sites with like neighbours, and to about 0.03 electron. A positive imbalance makes Vzz more positive, but uneven p orbitals, which aren't counted, often outweigh it.", "The gradient at Pt is what is left of large parts that cancel.", "The gradient at Au is less sure than the known error says. Those of linear gold(I) were 11 to 38% too small, and those of square-planar gold(III) up to 1.9 mm/s off, most of all where the measured one is near zero.", "At Sc1, Sc2 and Pt, a coarser mesh of k-points may change the gradient by up to a quarter, or by 0.04 × 10²¹ V/m² where it is small.", "Where the asymmetry is near 1, Vzz's sign and axis say little."]}, "run_times": {"this_property": ["r²SCAN single point with electric field gradients (8 atoms, 2,574 k-points): 4.8 min on 4 vCPUs (Intel Xeon).", "r²SCAN single point with electric field gradients on a coarser k-mesh as a check (8 atoms, 1,200 k-points): 2.2 min on 4 vCPUs (Intel Xeon).", "r²SCAN single point (8 atoms, 560 k-points): 40 s on 4 vCPUs (AMD EPYC).", "Together these used 31 vCPU-minutes."]}}